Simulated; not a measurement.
{"formula": "GdY3V4O16", "space_group": "C222", "property": "relaxed structure and formation energy", "method": {"name": "r²SCAN", "program": "dft", "known_error": "On oxides and halides in our tests, it missed measured formation enthalpies by 0.07 eV per atom and volumes by 1% on average. Its competing phases and elements may have used any of our builds. Put on one zero, their energies agreed within 0.13 meV per atom in nine of ten, but about one magnetic run in fifty ended in another state."}, "notes": ["A learned potential took the relaxation's first steps, and DFT finished it. No distortion of lower symmetry was looked for, except any that an order of spins or orbitals brings, so the crystal may be unstable against one.", "The hull is built from a list of measured and predicted phases of these elements, in the same method. Most of those were relaxed by a learned potential and then loosely by DFT, which in a few left the potential's cell as it was.", "In our tests the cohesive energies of 22 transition metals missed by 0.4 eV per atom on average, and a compound carries its elements' errors in proportion.", "A label such as Y1 counts that element's sites, in the structure's order.", "The formation energy is relative to ferromagnetic hcp Gd, hcp Y (ferromagnetic in r²SCAN, unlike the real metal; the moments lower that metal by about 40 meV per Y atom), bcc V and O₂ molecules.", "Our list of phases has no other structure of this formula, so none was compared.", "The relaxed crystal is itself among the listed phases, one from the Materials Project.", "In a wide-gap oxide of Ti, V, Nb, Ta, Mo or W, the gap in r²SCAN is typically 0 to 15% below the measured edge of absorption, by our tests.", "r²SCAN can choose the wrong magnetic order, or give one to a crystal that really has none."], "caution": "Some of these results are doubtful; see the notes after them.", "values": {"formation_energy_eV_per_atom": -3.283, "energy_above_hull_meV_per_atom": 1, "cohesive_energy_eV_per_atom": 6.64, "band_gap_eV": 3.33, "density_g_per_cm3": 4.56, "volume_Å3_per_atom": 13.42, "magnetic_order": "ferromagnetic", "kind_of_order_is_decided_in_this_method": false, "net_moment_μB_per_formula_unit": 7.0, "dimensions_of_bonding": 3, "is_polar": false, "nearest_neighbours_Å": {"V–O": 1.71, "Y–O": 2.3, "Gd–O": 2.34}, "neighbours": {"Gd": "8 O (4 at 2.34 and 4 at 2.45 Å)", "Y1 and Y2": "8 O at 2.30 to 2.44 Å", "V1, V2 and V3": "4 O at 1.71 Å [VO₄ tetrahedron, angles 100 to 115°]", "O1 and O3": "1 V at 1.71 Å, 1 Gd at 2.34 to 2.45 Å and 1 Y at 2.32 to 2.43 Å", "O2 and O4": "1 V at 1.71 Å and 2 Y at 2.30 to 2.44 Å"}, "shortest_distances_of_other_pairs_Å": {"Gd–V": 3.15, "Y–V": 3.15, "V–V": 3.89, "Y–Y": 3.9, "Gd–Y": 3.91}, "lowest_mixture_of_other_formulas": [{"formula": "YVO4", "space_group": "I4_1/amd", "share_of_atoms": 0.75, "formation_energy_eV_per_atom": -3.294, "structure_is_from": "the Materials Project"}, {"formula": "GdVO4", "space_group": "I4_1/amd", "share_of_atoms": 0.25, "formation_energy_eV_per_atom": -3.251, "structure_is_from": "the Materials Project"}], "energy_above_that_mixture_meV_per_atom": 1}, "structure": {"cell": {"a": 6.298, "b": 10.111, "c": 10.114}, "sites": [["Gd", "2a", 0, 0, 0], ["Y", "2c", 0.5, 0, 0.5], ["Y", "4k", 0.25, 0.25, 0.2511], ["V", "2b", 0, 0.5, 0], ["V", "2d", 0, 0, 0.5], ["V", "4k", 0.25, 0.25, 0.7475], ["O", "8l", 0.0759, 0.1591, 0.8394], ["O", "8l", 0.0763, 0.3421, 0.6564], ["O", "8l", 0.1717, 0.4076, 0.0923], ["O", "8l", 0.1733, 0.0918, 0.4081]], "relaxed_in": "r²SCAN", "before_relaxation": {"source": "a calculated one from the Materials Project", "space_group": "C222", "cell": {"a": 6.389, "b": 10.239, "c": 10.239}, "sites": [["Gd", "2a", 0, 0, 0], ["Y", "2c", 0.5, 0, 0.5], ["Y", "4k", 0.25, 0.25, 0.2503], ["V", "2b", 0, 0.5, 0], ["V", "2d", 0, 0, 0.5], ["V", "4k", 0.25, 0.25, 0.7488], ["O", "8l", 0.0752, 0.1584, 0.8415], ["O", "8l", 0.0753, 0.3428, 0.6571], ["O", "8l", 0.173, 0.4072, 0.0928], ["O", "8l", 0.1743, 0.0925, 0.4075]]}}, "notes_on_the_results": {"notes": ["The lowest orders that were compared lie within 1 meV per magnetic atom of each other, so in this method the crystal would order only below about 10 K, if at all, unless other pairs of spins couple more strongly.", "Through its 8 O, Gd shares edges with 4 Y and 2 V, and corners with 4 V. Through its 8 O, Y1 shares edges with 4 Y and 2 V, and corners with 4 V. Through its 8 O, Y2 shares edges with 2 Gd, 2 Y and 2 V, and corners with 4 V. Through its 4 O, V1 shares edges with 2 Gd, and corners with 4 Y. Through its 4 O, V2 shares edges with 2 Y, and corners with 4 Y. Through its 4 O, V3 shares edges with 2 Y, and corners with 2 Gd and 2 Y.", "The magnetic order is undecided, since the lowest states are too close to rank with confidence.", "Whether the band gap is direct is left open, since the calculated cell is nearly 2 copies of a smaller one, whose bands it folds together."]}, "run_times": {"relaxation_and_ground_state": ["The learned potential PET-OMat, first guess at the structure, which DFT may not use (24 atoms): 15 s on 4 vCPUs (AMD EPYC).", "r²SCAN single point, 3 runs (24 atoms, spin-polarised): from 58 s (32 k-points) to 92 s (128 k-points) on 4 vCPUs, summing to 3.6 min.", "r²SCAN single point (48 atoms, 64 k-points, spin-polarised): 6 s on one H100 GPU.", "r²SCAN relaxation (24 atoms, 32 k-points, spin-polarised, 6 steps): 56 s on 4 vCPUs (Intel Xeon 6975P-C).", "r²SCAN single point, 6 runs (48 atoms, spin-polarised): from 21 s (16 k-points, light settings) to 79 s (64 k-points) on 16 vCPUs (Intel Xeon), summing to 4.2 min.", "r²SCAN single point (24 atoms, 32 k-points, spin-polarised, light settings): 28 s on 4 vCPUs (AMD EPYC).", "r²SCAN single point with band energies (24 atoms, 128 k-points, bands at 56 k-points, spin-polarised): 38 s on 16 vCPUs (AMD EPYC).", "r²SCAN single point with band energies (24 atoms, 128 k-points, bands at 4 k-points, spin-polarised): 48 s on 4 vCPUs (AMD EPYC 9R05).", "Together these used 1.7 vCPU-hours and 6 s of an H100."]}}